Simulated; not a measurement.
{"formula": "CrCl3", "space_group": "C2/m", "property": "relaxed structure and ground state", "method": {"name": "B3LYP", "program": "dft", "in_general": "The crystal is relaxed with density functional theory in a plane-wave PAW code, using B3LYP, a hybrid functional that was fitted to molecules, with a fifth of exact exchange, with spin. DFT starts from a learned potential's guess (PET-MAD or PET-OMat) where that lies near the starting structure, and from the starting structure too where the guess goes far. A few collinear magnetic orders are tried wherever a moment survives, and the relaxation keeps the starting symmetry unless such an order lowers it. All this is at 0 K, for perfectly ordered crystals, without zero-point energy, spin–orbit coupling, a Hubbard U or long-range dispersion forces. Here r²SCAN relaxes each crystal first and searches its magnetic orders. B3LYP then relaxes it again on a coarser k-mesh, and its energy is corrected to the usual mesh by the change that r²SCAN shows between the two. In HSE06, where we tested it, that leaves an error of about 2 meV per atom in an insulator, and up to 20 in a metal. Where both functionals give a crystal no moments and a gap of over 0.15 eV, and r²SCAN shows that the coarser mesh displaces its structure, that is corrected in the same way.", "caveats": ["An early structure has it in P3₂12. This is the accepted one at room temperature, in C2/m."]}, "caution": "Some of these results are doubtful; see the notes after them.", "structure": {"cell": {"a": 6.132, "b": 10.621, "c": 9.874, "beta": 102.1}, "sites": [["Cr", "4g", 0, 0.1667, 0], ["Cl", "4i", 0.1852, 0, 0.139], ["Cl", "8j", 0.2278, 0.3191, 0.139]], "relaxed_in": "B3LYP", "starting_structure": "a calculated one from the Materials Project", "before_relaxation": {"space_group": "C2/m", "cell": {"a": 6, "b": 10.383, "c": 6.29, "beta": 107.49}, "sites": [["Cr", "4g", 0, 0.1667, 0], ["Cl", "4i", 0.2135, 0, 0.2234], ["Cl", "8j", 0.2481, 0.3222, 0.2224]]}}, "values": {"volume_Å3_per_atom": 39.3, "density_g_per_cm3": 1.67, "formation_energy_eV_per_atom": -1.467, "band_gap_eV": 4.21, "least_direct_gap_eV": 4.21, "magnetic_order": "ferromagnetic", "net_spin_moment_μB_per_formula_unit": 3.0, "largest_atomic_spin_moment_μB": 2.77}, "notes_on_the_results": {"notes": ["Relaxed CrCl₃: space group C2/m, 8 atoms in the primitive cell, 39.30 Å³ per atom, 1.67 g/cm³", "Neighbours: Cr has 6 Cl at 2.38 Å [CrCl₆ octahedron, angles 84 to 94°]. Cl1 has 2 Cr at 2.38 Å (96° apart). Cl2 has 2 Cr at 2.38 Å (96° apart). The shortest Cr–Cr distance is 3.54 Å.", "The strongest bonds, judged by their lengths, form layers, and the shortest contact between those is Cl–Cl at 7.21 Å.", "Formation energy: −1.467 eV per atom, from antiferromagnetic bcc Cr (space group Im-3m) and Cl₂ molecules.", "Magnetism: undecided, since B3LYP can't rank its best parallel and opposed orders. The results here are for the one that is ferromagnetic, with a net moment of 3.00 μB per formula unit (μ₀M = 0.222 T). The moments within atomic spheres, whose radii are about 0.4 of each atom's shortest bond and so grow with it, are Cr 2.77 μB. r²SCAN searched the magnetic orders from 15 collinear starts, and its best with opposed spins was then relaxed in B3LYP too. In B3LYP that lies within 0.1 meV per Cr of parallel spins, give or take 16 on these k-meshes, which is too little to rank them. So that difference isn't given as the energy between orders. In r²SCAN itself, the best order with opposed spins lies within 0.1 meV per Cr of parallel spins.", "r²SCAN had relaxed the crystal to 23.56 Å³ per atom.", "Band gap (B3LYP): 4.21 eV, direct, at the zone-boundary point k = (0, 1, 0.5). Both edges belong to the majority spin. The valence bands are as high at the zone-boundary point k = (0, 1, 0), to within 0.01 eV. On this structure r²SCAN's gap is 2.46 eV, and direct. Here k is in the reciprocal axes of the conventional cell."], "on_the_method": {"caveats": ["Its layers, chains or molecules are all but unbound in this functional, so its volume probably depends on where the relaxation stopped."]}}, "run_times": {"this_calculation": ["r²SCAN single point, 21 runs: from 4 s (8 atoms, 32 k-points, light settings) to 9 s (16 atoms, 24 k-points, spin-polarised, light settings) on 4 vCPUs (AMD EPYC), summing to 2.2 min.", "r²SCAN single point, 4 runs (spin-polarised): from 5 s (32 atoms, 12 k-points, light settings) to 8 s (16 atoms, 64 k-points) on 16 vCPUs, summing to 27 s.", "r²SCAN relaxation, 4 runs (spin-polarised): from 6 s (8 atoms, 192 k-points, 2 steps) to 16 s (8 atoms, 216 k-points, 2 steps) on 16 vCPUs, summing to 50 s.", "B3LYP single point, 2 runs (spin-polarised): 37 s (8 atoms, 30 k-points) and 40 s (16 atoms, 15 k-points) on 16 vCPUs (Intel Xeon).", "PBEsol+U single point, 2 runs (spin-polarised): 4 s (16 atoms, 9 k-points) and 5 s (8 atoms, 18 k-points) on 4 vCPUs (AMD EPYC).", "B3LYP single point, 2 runs (spin-polarised): 3.0 min (8 atoms, 30 k-points) and 7.0 min (16 atoms, 15 k-points) on 16 vCPUs (AMD EPYC).", "B3LYP relaxation, 4 runs (spin-polarised): from 13 s (8 atoms, 18 k-points, 2 steps) to 12 min (16 atoms, 15 k-points, 20 steps) on 16 vCPUs, summing to 15 min.", "r²SCAN single point with band energies, 3 runs (8 atoms, 120 k-points, spin-polarised): from 16 s (bands at 68 k-points) to 62 s (bands at 86 k-points) on 16 vCPUs, summing to 1.9 min.", "B3LYP single point with band energies (8 atoms, 24 k-points, bands at 3 k-points, spin-polarised): 24 s on 16 vCPUs (AMD EPYC).", "Together these used 8.2 vCPU-hours."]}}